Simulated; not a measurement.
{"formula": "GeO2", "space_group": "C222_1", "property": "effective masses", "method": {"name": "r²SCAN without spin–orbit coupling or phonons, as the bare bands' conductivity masses, averaged over each edge's carriers at 300 K", "program": "The DFT code and BoltzTraP2 26.3.1", "known_error": "We have no test on bands as narrow as its holes', whose masses depend strongly on the functional, and whose real carriers often hop as small polarons, while in our tests the electrons' masses of 12 semiconductors were 8% off HSE06's."}, "notes": ["A carrier's mass is the harmonic mean over directions.", "The distance to the next band is the least at one k-point, among the states within 0.1 eV of the edge.", "Values are capped at 50 mₑ. A heavier mass is only rough, and the interpolation's noise can make it far too light.", "Coordinates of k are in the reciprocal axes of the conventional cell.", "The remaining notes are on the crystal's structure and ground state.", "The gap in r²SCAN is typically 20 to 30% too narrow, by our tests."], "values": {"electron_mass_mₑ": 0.48, "electron_masses_by_direction_mₑ": {"along c": 0.46, "along b": 0.47, "along a": 0.53}, "electron_density_of_states_mass_mₑ": 0.48, "effective_density_of_conduction_states_at_300_K_per_cm3": 8.3e+18, "conduction_bottom_at": "Γ", "distance_to_the_next_conduction_band_eV": 1.77, "hole_mass_mₑ": 4.7, "hole_masses_by_direction_mₑ": {"along c": 1.8, "along a": 14, "along b": "over 50"}, "hole_density_of_states_mass_mₑ": 11, "effective_density_of_valence_states_at_300_K_per_cm3": 9.7e+20, "valence_top_at": "zone-boundary point k = (0, 1, 0)", "distance_to_the_next_valence_band_eV": 0.06}, "structure": {"cell": {"a": 5.017, "b": 9.028, "c": 8.578}, "sites": [["Ge", "8c", 0.1165, 0.1622, 0.4367], ["O", "4a", 0.7284, 0, 0], ["O", "4b", 0, 0.1375, 0.25], ["O", "8c", 0.1443, 0.1981, 0.9338]], "relaxed_in": "r²SCAN", "starting_structure": "a calculated one from the Alexandria database"}, "ground_state": {"method": "r²SCAN", "program": "dft", "energy_above_hull_meV_per_atom": 100, "magnetic_order": "none"}, "notes_on_the_results": {"notes": ["Holes, whose edge lies at the zone-boundary point k = (0, 1, 0): 1.79 mₑ along c, 13.6 along a and 82 along b, with a harmonic mean of 4.66. Their density-of-states mass, with all bands and valleys, is 11.4 mₑ. At the edge's own wavevector, the next band lies 0.31 eV lower. Among the states within 0.1 eV of the edge, that vertical distance falls to about 0.06 eV.", "The remaining notes are on the crystal's structure and ground state.", "The crystal lies 100 meV per atom above another structure of this formula, one from the Materials Project in space group P4_2/mnm."]}, "run_times": {"this_property": ["r²SCAN single point with band energies, 2 runs (12 atoms, 48 k-points): 7 s (bands at 1 k-point) and 18 s (bands at 63 k-points) on 4 vCPUs (AMD EPYC).", "r²SCAN single point with band energies, 4 runs (12 atoms, 48 k-points): from 11 s (bands at 251 k-points) to 20 s (bands at 287 k-points) on 16 vCPUs (AMD EPYC), summing to 64 s.", "BoltzTraP2, band interpolation and Boltzmann transport (12 atoms, 5 bands, 561 irreducible k-points): 6 s on 4 vCPUs (Intel Xeon).", "Together these used 19 vCPU-minutes."]}}